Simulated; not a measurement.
{"formula": "MgMn4O8", "space_group": "Imm2", "property": "magnetic ground state among collinear orders", "method": {"name": "r²SCAN+U (U = 1.7 eV on Mn)", "program": "dft", "known_error": "On oxides and halides with a U in our tests, it told rightly whether a magnet has a net moment or is an antiferromagnet in 158 of 184, missed measured ordered moments by 0.3 μB on average, and gave an order to 10 of 11 that really have none. Its competing phases and elements may have used any of our builds. Put on one zero, their energies agreed within 0.13 meV per atom in nine of ten, but about one magnetic run in fifty ended in another state."}, "notes": ["The moments are spins alone, and a site's is that within a sphere whose radius is about 0.4 of its atom's shortest bond.", "A label such as Mn1 counts that element's sites, in the structure's order.", "In our tests on oxides, the gap in r²SCAN with a U missed measured ones by 0.5 eV on average, and was about as often too wide as too narrow."], "caution": "Some of these results are doubtful; see the notes after them.", "values": {"magnetic_order": "ferrimagnetic", "kind_of_order_is_decided_in_this_method": true, "net_moment_μB_per_formula_unit": 6.0, "magnetisation_T": 0.49, "site_moments_μB": {"Mn1": 2.63, "Mn2": [3.34, -3.34], "O1": -0.04, "O3": [0.04, -0.08], "O4": [0.05, -0.05]}, "list_of_orders": [{"order": "the ground state's order (spins opposed in none of the Mn1–Mn1 pairs at 2.78 Å, all of the Mn2–Mn2 pairs at 2.83 Å, all at 2.93 Å, none of the Mn1–Mn1 pairs at 2.93 Å and all of the Mn2–Mn2 pairs at 5.22 Å)", "energy_meV_per_magnetic_atom": -3.6}, {"order": "spins opposed in none of the Mn1–Mn1 pairs at 2.78 Å, none of the Mn2–Mn2 pairs at 2.83 Å, all at 2.93 Å, none of the Mn1–Mn1 pairs at 2.93 Å and half of the Mn2–Mn2 pairs at 5.22 Å", "energy_meV_per_magnetic_atom": -2.9}, {"order": "spins opposed in none of the Mn1–Mn1 pairs at 2.78 Å, none of the Mn2–Mn2 pairs at 2.83 Å, all at 2.93 Å, all of the Mn1–Mn1 pairs at 2.93 Å and half of the Mn2–Mn2 pairs at 5.22 Å", "energy_meV_per_magnetic_atom": -2.6}, {"order": "parallel spins", "energy_meV_per_magnetic_atom": 0}, {"order": "spins opposed in all of the Mn1–Mn1 pairs at 2.78 Å, all of the Mn2–Mn2 pairs at 2.83 Å, all at 2.93 Å, all of the Mn1–Mn1 pairs at 2.93 Å and all of the Mn2–Mn2 pairs at 5.22 Å", "energy_meV_per_magnetic_atom": 0.2}]}, "structure": {"cell": {"a": 5.712, "b": 5.751, "c": 8.731}, "sites": [["Mg", "2a", 0, 0, 0], ["Mn", "4c", 0.2438, 0, 0.3648], ["Mn", "4d", 0, 0.2451, 0.6133], ["O", "4c", 0.223, 0, 0.5814], ["O", "4c", 0.2744, 0, 0.138], ["O", "4d", 0, 0.2148, 0.3618], ["O", "4d", 0, 0.2763, 0.8646]], "relaxed_in": "r²SCAN+U (U = 1.7 eV on Mn)", "starting_structure": "a calculated one from the Alexandria database"}, "ground_state": {"method": "r²SCAN+U", "program": "dft", "energy_above_hull_meV_per_atom": 60}, "notes_on_the_results": {"notes": ["By their coarse meshes of k-points, the list's energies can be several meV off.", "Another structure of this formula, one from the Materials Project in space group R-3m, lies 9 meV per atom below the crystal.", "Spins are parallel out to 2.79 Å, and opposed in all of the Mn2–Mn2 pairs at 2.82 Å and in none of the Mn1–Mn1 pairs at 2.93 Å.", "This is the lowest state found from 14 collinear starts. The list's distances and energies, per Mn, are from rougher runs with fewer k-points, on the structure relaxed from parallel spins. With the two compared states relaxed and with the full k-points, this state lies 4.9 meV per Mn below parallel spins. In rougher runs, whose k-points may differ, another magnetic order lies only 2.3 meV per Mn above the one that is given, and has a gap in r²SCAN+U that is about 0.6 eV wider. The list leaves out further states, from −1.3 up.", "In its magnetic order, a distortion strains the crystal by up to 0.4% and shifts atoms by up to 0.01 Å, which is averaged out in the structure that is given. Before that averaging, half of Mn2 has 6 O (4 at 1.91 to 1.96 and 2 at 2.20 to 2.22 Å) and half has 6 O at 1.93 to 2.20 Å.", "The electrons with a U may settle in several states, and this is the lowest that a search found in this cell."]}}